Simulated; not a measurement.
{"series": "addition to dangling bonds, as the cover of the other sites changes (reaction: SiH₂(g) → SiH₂*; crystal: Si; face: (001)-2×1 with rebonded SB steps; at the two atoms of the upper terrace's last dimer (bare Si and bare Si))", "what_changes": "the cover of the other sites", "about": "These values are gathered from the members' own records, and the series may have further members that aren't given here. A pair of members is compared in the methods that have both. The methods disagree on it if two put it in opposite orders, each by more than any stated margin, and it's otherwise too close to tell if one is within that margin. Signs are counted likewise. A percentage is null where the mean size is within the margin. Agreement between methods doesn't show that they're right.", "quantities": [{"quantity": "the largest rise on the whole way from the reactants to the products, any desorption included, in eV", "methods_and_checks": [{"for": ["H"], "about": "Plane-wave PAW DFT on slabs in the DFT code, with no zero-point terms. A learned potential proposed the structures, r²SCAN+rVV10 converged them, and any other method is a single point on those. This sort of step missed our check against measurements. Against the measured activation energy of acetylene's sticking on Si(001), with zero-point terms added and the lowest of our mechanisms, r²SCAN+rVV10 was 0.50 eV too low (311% of its size). On the same structures the error was 0.48 eV (302%) in HSE06-D3(BJ), 0.41 eV (255%) in rev-vdW-DF2, 0.01 eV (6%) in RPBE. An apparent activation energy of sticking is only a rough measure of the saddle's energy from the gas. RPBE has no dispersion term, so can put a state that dispersion binds, as it does a large adsorbed molecule, far too high. The methods' agreement is therefore also counted without it. A value “on a cluster” is a hybrid's on the slab, corrected to the named method on a cluster that is cut from it, and so isn't independent of that hybrid's."}, {"for": ["none"], "about": "Plane-wave PAW DFT on slabs in the DFT code, with no zero-point terms. A learned potential proposed the structures, r²SCAN+rVV10 converged them, and any other method is a single point on those. This sort of step missed our check against measurements. Against the measured activation energy of acetylene's sticking on Si(001), with zero-point terms added and the lowest of our mechanisms, r²SCAN+rVV10 was 0.50 eV too low (311% of its size). On the same structures the error was 0.48 eV (302%) in HSE06-D3(BJ), 0.41 eV (255%) in rev-vdW-DF2, 0.01 eV (6%) in RPBE. An apparent activation energy of sticking is only a rough measure of the saddle's energy from the gas. RPBE has no dispersion term, so can put a state that dispersion binds, as it does a large adsorbed molecule, far too high. The methods' agreement is therefore also counted without it."}], "members": [{"member": "H", "note": "No saddle was found. Its own record lists a doubt.", "r²SCAN+rVV10": 0.0}, {"member": "none", "note": "No saddle was found. Its own record lists a doubt.", "r²SCAN+rVV10": 0.0}]}, {"quantity": "the reaction energy, in eV", "methods_and_checks": [{"for": ["H"], "about": "Plane-wave PAW DFT on slabs in the DFT code, with no zero-point terms. A learned potential proposed the structures, r²SCAN+rVV10 converged them, and any other method is a single point on those. This sort of step missed our check against measurements. Against the measured activation energy of acetylene's sticking on Si(001), with zero-point terms added and the lowest of our mechanisms, r²SCAN+rVV10 was 0.50 eV too low (311% of its size). On the same structures the error was 0.48 eV (302%) in HSE06-D3(BJ), 0.41 eV (255%) in rev-vdW-DF2, 0.01 eV (6%) in RPBE. An apparent activation energy of sticking is only a rough measure of the saddle's energy from the gas. RPBE has no dispersion term, so can put a state that dispersion binds, as it does a large adsorbed molecule, far too high. The methods' agreement is therefore also counted without it. A value “on a cluster” is a hybrid's on the slab, corrected to the named method on a cluster that is cut from it, and so isn't independent of that hybrid's."}, {"for": ["none"], "about": "Plane-wave PAW DFT on slabs in the DFT code, with no zero-point terms. A learned potential proposed the structures, r²SCAN+rVV10 converged them, and any other method is a single point on those. This sort of step missed our check against measurements. Against the measured activation energy of acetylene's sticking on Si(001), with zero-point terms added and the lowest of our mechanisms, r²SCAN+rVV10 was 0.50 eV too low (311% of its size). On the same structures the error was 0.48 eV (302%) in HSE06-D3(BJ), 0.41 eV (255%) in rev-vdW-DF2, 0.01 eV (6%) in RPBE. An apparent activation energy of sticking is only a rough measure of the saddle's energy from the gas. RPBE has no dispersion term, so can put a state that dispersion binds, as it does a large adsorbed molecule, far too high. The methods' agreement is therefore also counted without it."}], "members": [{"member": "H", "note": "Its own record lists a doubt.", "r²SCAN+rVV10": -3.82, "CCSD(T) on a cluster": -3.44, "HSE06-D3(BJ)": -3.78, "rev-vdW-DF2": -3.43, "RPBE": -3.21, "ωB97M-V on a cluster": -3.5}, {"member": "none", "note": "Its own record lists a doubt.", "r²SCAN+rVV10": -3.71, "HSE06-D3(BJ)": -3.69, "rev-vdW-DF2": -3.29, "RPBE": -3.05}], "agreement": {"margin": 0.03, "all methods but CCSD(T) on a cluster and RPBE and ωB97M-V on a cluster": {"on_each_member's_sign": {"agree": 2, "disagree": 0}, "on_each_pair's_order": {"agree": 1, "disagree": 0}}, "all methods": {"on_each_member's_sign": {"agree": 2, "disagree": 0}, "on_each_pair's_order": {"agree": 1, "disagree": 0}}, "HSE06-D3(BJ) against r²SCAN+rVV10": {"on_each_member's_sign": {"agree": 2, "disagree": 0}, "on_each_pair's_order": {"agree": 1, "disagree": 0}, "mean_difference": 0.03, "mean_absolute_difference_as_percent_of_the_mean_size": 0.8, "mean_absolute_difference_in_changes_between_members_as_percent_of_their_mean_size": 18.2}, "rev-vdW-DF2 against r²SCAN+rVV10": {"on_each_member's_sign": {"agree": 2, "disagree": 0}, "on_each_pair's_order": {"agree": 1, "disagree": 0}, "mean_difference": 0.405, "mean_absolute_difference_as_percent_of_the_mean_size": 10.8, "mean_absolute_difference_in_changes_between_members_as_percent_of_their_mean_size": 27.3}, "RPBE against r²SCAN+rVV10": {"on_each_member's_sign": {"agree": 2, "disagree": 0}, "on_each_pair's_order": {"agree": 1, "disagree": 0}, "mean_difference": 0.635, "mean_absolute_difference_as_percent_of_the_mean_size": 16.9, "mean_absolute_difference_in_changes_between_members_as_percent_of_their_mean_size": 45.5}}}]}